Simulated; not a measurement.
{"formula": "CrSnAsO6", "space_group": "P4_2nm", "property": "a calculation that gave no result", "of": {"calculation": "magnetocrystalline anisotropy", "settings": {"functional": "r2SCAN", "self-consistent": false}}, "method": {"name": "magnetocrystalline anisotropy, for the crystal as relaxed in r²SCAN+U (U = 1 eV on Cr)", "program": "dft"}, "notes": ["The remaining notes are on the crystal's structure and ground state.", "In our tests on oxides, the gap in r²SCAN with a U missed measured ones by 0.5 eV on average, and was about as often too wide as too narrow.", "r²SCAN+U can choose the wrong magnetic order, or give one to a crystal that really has none."], "structure": {"cell": {"a": 4.548, "c": 8.997}, "sites": [["Cr", "2a", 0, 0, 0], ["Sn", "2a", 0, 0, 0.3315], ["As", "2a", 0, 0, 0.6657], ["O", "4c", 0.1824, 0.1824, 0.8229], ["O", "4c", 0.1912, 0.1912, 0.5134], ["O", "4c", 0.2111, 0.2111, 0.1623]], "relaxed_in": "r²SCAN+U (U = 1 eV on Cr)", "starting_structure": "a calculated one from the Alexandria database"}, "ground_state": {"method": "r²SCAN+U", "program": "dft", "energy_above_hull_meV_per_atom": 28, "magnetic_order": "antiferromagnetic"}, "notes_on_the_results": {"notes": ["The anisotropy is not settled, since the spins' response to spin–orbit coupling comes out unstable. An unstable response may be the method's fault, or the calculated collinear order may be no minimum."]}, "run_times": {"this_calculation": ["r²SCAN single point with force-theorem magnetic anisotropy, stopped by an error, 3 runs (36 atoms, 45 k-points, spin-polarised): 2.2 to 2.7 min each on 16 vCPUs (AMD EPYC), summing to 7.1 min."]}}